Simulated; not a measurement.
{"formula": "TiW", "space_group": "Amm2", "property": "plasma frequency and Fermi velocity", "method": {"name": "r²SCAN", "program": "The DFT code and BoltzTraP2 26.3.1", "known_error": "In our tests on 28 metals, its plasma frequencies missed the measured ones by 13% in the median and were mostly too high, most of all in the magnets Fe and FeSn, at 1.7 and 2.6 times the measured."}, "notes": ["BoltzTraP2 interpolated the bands from 1793 irreducible k-points. The sums over the Fermi surface are at 300 K, without spin–orbit coupling. The plasma frequency is Drude's, unscreened. All electrons are taken to have one mean free path λ, which isn't calculated. Correlations that make electrons heavier are left out."], "values": {"plasma_frequency_eV": 4.52, "rms_fermi_velocity_1e5_m_per_s": 3.67, "resistivity_times_mean_free_path_1e-16_ohm_m2": 10.1, "lowest_plasma_frequency_eV": 4.04, "highest_plasma_frequency_eV": 5.16, "resistivity_times_mean_free_path_along_best_axis_1e-16_ohm_m2": 7.91, "resistivity_times_mean_free_path_along_worst_axis_1e-16_ohm_m2": 11.9}, "structure": {"cell": {"a": 4.477, "b": 6.385, "c": 8.997}, "sites": [["Ti", "2a", 0, 0, 0], ["Ti", "2b", 0.5, 0, 0.2334], ["Ti", "4d", 0, 0.2336, 0.7402], ["W", "2a", 0, 0, 0.4856], ["W", "2b", 0.5, 0, 0.7443], ["W", "4e", 0.5, 0.2465, 0.4894]], "relaxed_in": "r²SCAN", "starting_structure": "a calculated one from the Open Quantum Materials Database"}, "ground_state": {"method": "r²SCAN", "program": "dft", "energy_above_hull_meV_per_atom": 45, "magnetic_order": "none"}, "notes_on_the_results": {"notes": ["The plasma frequency is 5.16 eV along b, 4.27 along c and 4.04 along a, with a root mean square of 4.52. On their own k-mesh, these sums have 0.93 states per eV and atom at the Fermi level.", "The resistivity times λ is 7.91 × 10⁻¹⁶ Ω m² along b, 11.6 along c and 11.9 along a, with a harmonic mean of 10.1."]}, "run_times": {"this_property": ["r²SCAN single point with band energies (8 atoms, 360 k-points, bands at 115 k-points): 31 s on 4 vCPUs (AMD EPYC).", "r²SCAN single point with band energies, 7 runs (8 atoms, 360 k-points): from 16 s (bands at 320 k-points) to 31 s (bands at 896 k-points) on 16 vCPUs (AMD EPYC), summing to 2.6 min.", "BoltzTraP2, band interpolation and Boltzmann transport, 4 runs (8 atoms, 9 bands): from 3 s (115 irreducible k-points) to 24 s (1,793 irreducible k-points) on 4 vCPUs (AMD EPYC), summing to 38 s.", "Together these used 47 vCPU-minutes."]}}